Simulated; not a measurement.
{"formula": "Sr2PtRhN2", "space_group": "Pmmm", "property": "optical response and colour of a metal", "method": {"name": "r²SCAN", "program": "dft", "known_error": "In our tests on 21 metals, its reflectance near 633 nm missed the measured one by 4 percentage points in the median, but by 19 to 28 in copper, TiN and AuAl₂, and in an earlier test by 38 in VN."}, "notes": ["The spectrum is that of independent particles, without local fields or spin–orbit coupling. The free electrons' damping isn't calculated, but taken as 0.1 eV. The transitions between bands are smeared by 0.1 eV, and their lifetimes, which would smooth peaks and dips, are left out.", "A reflectance is a flat surface's at normal incidence, and the colour is that of its mirror reflection in daylight. They and ε are means over polarisations. The film is free-standing and has that mean ε, and the sunlight is AM1.5G. The sphere is far smaller than the wavelength, and a value for a range is a mean over photon energy. The dip is the lowest clear local minimum from 390 to 750 nm, and its place is only rough.", "The lowest plasmon is taken as the first energy at which ε₁ rises through zero with an ε₂ under 2, or under 5 if that zero is sharp. The strongest peak of energy loss can lie far higher. Over 8 eV ε₁ often grazes zero, so the plasmon can be many eV wide, and another zero could have counted. Its energy hasn't been tested against measurement."], "structure": {"cell": {"a": 3.778, "b": 3.806, "c": 7.761}, "sites": [["Sr", "2q", 0, 0, 0.2545], ["Pt", "1f", 0.5, 0.5, 0], ["Rh", "1h", 0.5, 0.5, 0.5], ["N", "1b", 0.5, 0, 0], ["N", "1g", 0, 0.5, 0.5]], "relaxed_in": "r²SCAN", "starting_structure": "a calculated one from the Open Quantum Materials Database"}, "values": {"unscreened_plasma_energy_of_free_electrons_eV": 5.02, "least_unscreened_plasma_energy_over_polarisations_eV": 1.15, "polarisation_of_plasmon_and_onset": "along a", "lowest_plasmon_eV": 11.45, "interband_onset_eV": null, "reflectance_percent": {"450 nm": 37, "550 nm": 31, "633 nm": 48, "650 nm": 51}, "permittivity_at_633_nm": {"ε1": -0.32, "ε2": 3.9}, "dip_in_reflectance": {"wavelength_nm": 550, "reflectance_percent": 31}, "interband_ε2": {"0.5 eV": 28, "0.75 eV": 12, "1 eV": 5.3, "1.25 eV": 5.1, "1.5 eV": 4.4, "2 eV": 3.6, "3 eV": 5.2, "5 eV": 2.9}, "plasmonic_quality_−ε1/ε2_at_633_nm": 0.08, "colour_CIELAB": {"L*": 66, "a*": 12, "b*": -2, "C*": 12}, "sunlight_absorbed_by_an_opaque_piece_percent": 46, "daylight_through_a_10_nm_film_percent": 61, "width_of_hyperbolic_range_eV": 1.26, "absorption_of_a_small_sphere_in_water_um2_per_um3": {"400 to 700 nm": 29, "700 to 1350 nm": 5.8}, "mean_interband_ε2_from_800_to_2500_nm": 9.2}, "ground_state": {"method": "r²SCAN", "program": "dft", "energy_above_hull_meV_per_atom": 0, "magnetic_order": "none"}, "notes_on_the_results": {"notes": ["The free electrons' plasma energy is 5.02 eV (6.1 along a, 6.1 along b and 1.1 along c). The plasmon is given for light polarised along a, where the crystal conducts best. That polarisation's ε₁ first rises through zero at 2.55 eV, but with an ε₂ of 4.1 that is too damped to count as a plasmon. With such a loss a zero counts only if its width is under a fifth of its energy, and this one's width is more than that energy. The lowest zero that is sharp, or has little loss, is the plasmon at 11.45 eV.", "Up to 8 eV, the mean ε₂ of the transitions between bands has local peaks of 8.4 at 3.4 eV and 4.0 at 6.1 eV. For light polarised along a, the ε₂ of the transitions between bands is already over 1 at 0.3 eV, the lowest energy that is looked at, so no onset is given. A clear window, in which it stays under 1 just above the plasmon, is looked for only where the plasmon lies under 5 eV.", "At 633 nm, by axis, ε is −4.0 + 3.3i along a, −4.3 + 4.1i along b and 7.3 + 4.3i along c. Depending on the polarisation, it reflects 60% along a, 58% along b and 26% along c, a contrast of 35 points by the unrounded values.", "Between 0.5 and 5 eV, a small sphere of it in water absorbs with its most prominent peak at 4.40 eV, where its cross-section for each volume is 63 μm² per μm³ and ε is −0.63 + 4.6i for the polarisation that absorbs most. The sphere's plasmon needs ε₁ near −3.5 and a small ε₂.", "From 0.75 eV to 2.01 eV the crystal is hyperbolic: ε₁ is negative for one polarisation and positive for another, and in both larger in size than ε₂. The loss matters least at 1.08 eV, where ε is −32 + 6.5i along a, −29 + 11i along b and 8.2 + 2.8i along c. Its lower end is set by the positive ε₁, and just beyond it ε is 3.7 + 3.9i along c. Its upper end is set by the negative ε₁, and just beyond it ε is −3.3 + 3.3i along a."]}, "run_times": {"this_property": ["r²SCAN single point with independent-particle optics (6 atoms, 512 k-points, 88 bands, k·p interpolation between the k-points): 64 s on 4 vCPUs (AMD EPYC)."]}}